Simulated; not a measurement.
{"formula": "Zr6IrIn", "space_group": "R-3", "property": "relaxed structure and formation energy", "method": {"name": "r²SCAN", "program": "dft", "known_error": "On alloys and other crystals with few anions or none in our tests, it missed measured formation enthalpies by 0.05 eV per atom and volumes by 1.5% on average. Its competing phases and elements may have used any of our builds. Put on one zero, their energies agreed within 0.13 meV per atom in nine of ten, but about one magnetic run in fifty ended in another state."}, "notes": ["A learned potential took the relaxation's first steps, and DFT finished it. No distortion of lower symmetry was looked for, except any that an order of spins or orbitals brings, so the crystal may be unstable against one.", "The values with spin–orbit coupling rest on a further run, with no atom moved. All the others leave it out.", "The hull is built from a list of measured and predicted phases of these elements, in the same method. Most of those were relaxed by a learned potential and then loosely by DFT, which in a few left the potential's cell as it was.", "In our tests the cohesive energies of 22 transition metals missed by 0.4 eV per atom on average, and a compound carries its elements' errors in proportion.", "The states at the Fermi level are averaged over about 0.1 eV.", "The formation energy is relative to ω-Zr (lower in r²SCAN than its usual form), fcc Ir and tetragonal In.", "Our list of phases has no other structure of this formula, so none was compared."], "structure": {"cell": {"a": 8.136, "c": 8.981}, "sites": [["Zr", "18f", 0.0125, 0.2427, 0.2235], ["Ir", "3a", 0, 0, 0], ["In", "3b", 0, 0, 0.5]], "relaxed_in": "r²SCAN", "before_relaxation": {"source": "a calculated one from the Alexandria database", "space_group": "R-3", "cell": {"a": 8.1, "c": 9.059}, "sites": [["Zr", "18f", 0.0092, 0.243, 0.2299], ["Ir", "3a", 0, 0, 0], ["In", "3b", 0, 0, 0.5]]}}, "values": {"formation_energy_eV_per_atom": -0.369, "energy_above_hull_meV_per_atom": 66, "cohesive_energy_eV_per_atom": 5.83, "band_gap_eV": 0.0, "states_at_fermi_level_per_eV_per_atom": 1.02, "unenhanced_sommerfeld_coefficient_mJ_per_K2_per_mol_of_atoms": 2.42, "density_g_per_cm3": 8.27, "volume_Å3_per_atom": 21.45, "magnetic_order": "none", "formation_energy_with_spin_orbit_eV_per_atom": -0.372, "band_gap_with_spin_orbit_eV": 0.0, "states_at_fermi_level_with_spin_orbit_per_eV_per_atom": 1.03, "dimensions_of_bonding": 3, "is_polar": false, "nearest_neighbours_Å": {"Zr–Zr": 2.73, "Zr–Ir": 2.78, "Zr–In": 3.14}, "neighbours": {"Zr": "10 Zr (8 at 2.73 to 3.34 and 2 at 3.80 Å), 2 Ir at 2.78 and 3.39 Å and 2 In at 3.14 and 3.16 Å", "Ir": "12 Zr (6 at 2.78 and 6 at 3.39 Å) [distorted icosahedron]", "In": "12 Zr (6 at 3.14 and 6 at 3.16 Å)"}, "lowest_mixture_of_other_formulas": [{"formula": "Zr3In", "space_group": "Pm-3m", "share_of_atoms": 0.5, "formation_energy_eV_per_atom": -0.298, "structure_is_from": "the Materials Project"}, {"formula": "Zr2Ir", "space_group": "Pnma", "share_of_atoms": 0.375, "formation_energy_eV_per_atom": -0.765, "structure_is_from": "Alexandria"}, {"formula": "Zr", "share_of_atoms": 0.125}], "energy_above_that_mixture_meV_per_atom": 66}, "notes_on_the_results": {"notes": ["No lower state came from starting with parallel or opposed spins."]}, "run_times": {"relaxation_and_ground_state": ["The learned potential PET-MAD, first guess at the structure, which DFT may not use (8 atoms): 12 s on 4 vCPUs (AMD EPYC).", "r²SCAN single point, 9 runs (8 atoms): from 9 s (196 k-points, light settings) to 24 s (196 k-points, spin-polarised, light settings) on 4 vCPUs (AMD EPYC), summing to 2.4 min.", "r²SCAN single point, 8 runs (spin-polarised, light settings): from 9 s (16 atoms, 98 k-points) to 18 s (8 atoms, 196 k-points) on 16 vCPUs (AMD EPYC), summing to 97 s.", "r²SCAN relaxation (8 atoms, 250 k-points, 6 steps): 10 s on 16 vCPUs (AMD EPYC).", "r²SCAN single point with band energies (8 atoms, 250 k-points, bands at 222 k-points): 10 s on 16 vCPUs (AMD EPYC).", "r²SCAN single point with density of states (8 atoms, 112 k-points, 896-point k-mesh for the density of states): 8 s on 16 vCPUs (AMD EPYC).", "r²SCAN+SOC single point with density of states (8 atoms, 112 k-points, 896-point k-mesh for the density of states): 20 s on 16 vCPUs (AMD EPYC).", "Together these used 49 vCPU-minutes."]}}